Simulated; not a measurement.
{"formula": "Ba3Ag3In8", "space_group": "Immm", "property": "Bader charges", "method": {"name": "r²SCAN, with Bader's analysis of the density", "program": "our DFT code", "known_error": "In our tests on over 100 crystals, our DFT code's and VASP's mean charges of an element differed by 0.01 e in the median, and by about 0.3 e at most, in perchlorates, where our DFT code's match a calculation with all the electrons."}, "notes": ["Sites are numbered by element in the order of the structure's list, and are given only where an element's atoms differ by 0.05 e or more.", "A Bader charge is not an oxidation state: in a salt it's usually smaller, and in an alloy it also counts how the atoms share the space.", "Our own script averages the atoms' charges, and gives any maximum of the density on a bond between two like atoms of a non-metal or metalloid to those atoms.", "Electrons between the atoms, as in an electride, count as an atom's unless the density has a maximum there."], "structure": {"cell": {"a": 4.948, "b": 11.16, "c": 14.139}, "sites": [["Ba", "2a", 0, 0, 0], ["Ba", "4i", 0, 0, 0.3086], ["Ag", "2d", 0.5, 0, 0.5], ["Ag", "4h", 0, 0.2117, 0.5], ["In", "8l", 0, 0.2863, 0.1256], ["In", "8l", 0, 0.3615, 0.3359]], "relaxed_in": "r²SCAN", "starting_structure": "a calculated one from the Alexandria database"}, "values": {"mean_charges_e": {"Ba": 1.2, "Ag": -0.44, "In": -0.29}, "charges_of_unlike_sites_e": {"In1": -0.22, "In2": -0.36}, "mean_basin_volumes_Å3": {"Ba": 28.1, "Ag": 25.3, "In": 28.8}}, "ground_state": {"method": "r²SCAN", "program": "our DFT code", "energy_above_hull_meV_per_atom": 53, "magnetic_order": "none"}, "run_times": {"this_property": ["Our DFT code, r²SCAN single point with Bader charges (14 atoms, 288 k-points): 24 s on 16 vCPUs (Intel Xeon)."]}}